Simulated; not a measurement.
{"formula": "Y3IrSn2", "space_group": "Pnma", "property": "relaxed structure and formation energy", "method": {"name": "r²SCAN", "program": "dft", "known_error": "On alloys and other crystals with few anions or none in our tests, it missed measured formation enthalpies by 0.05 eV per atom and volumes by 1.5% on average. Its competing phases and elements may have used any of our builds. Put on one zero, their energies agreed within 0.13 meV per atom in nine of ten, but about one magnetic run in fifty ended in another state."}, "notes": ["A learned potential took the relaxation's first steps, and DFT finished it. No distortion of lower symmetry was looked for, except any that an order of spins or orbitals brings, so the crystal may be unstable against one.", "The values with spin–orbit coupling rest on a further run, with no atom moved and the spins started along c. All the others leave it out.", "The hull is built from a list of measured and predicted phases of these elements, in the same method. Most of those were relaxed by a learned potential and then loosely by DFT, which in a few left the potential's cell as it was.", "In our tests the cohesive energies of 22 transition metals missed by 0.4 eV per atom on average, and a compound carries its elements' errors in proportion.", "The states at the Fermi level are averaged over about 0.1 eV.", "A label such as Y1 counts that element's sites, in the structure's order.", "The formation energy is relative to hcp Y (ferromagnetic in r²SCAN, unlike the real metal; the moments lower that metal by about 40 meV per Y atom), fcc Ir and grey Sn.", "Our list of phases has no other structure of this formula, so none was compared.", "r²SCAN puts grey tin, the reference for Sn, about 0.1 eV per atom too far below white tin, the metal (against the real difference in Mehl et al., arXiv:2010.07168). So a metal's formation energy can be about 0.1 eV too high for each Sn atom, as our fit to measured intermetallics also finds, with a wide scatter. That changes its energy above the hull only where elemental Sn is a competing phase."], "caution": "Some of these results are doubtful; see the notes after them.", "values": {"formation_energy_eV_per_atom": -0.895, "energy_above_hull_meV_per_atom": 2, "cohesive_energy_eV_per_atom": 5.23, "band_gap_eV": 0.0, "states_at_fermi_level_per_eV_per_atom": 0.43, "unenhanced_sommerfeld_coefficient_mJ_per_K2_per_mol_of_atoms": 1.01, "density_g_per_cm3": 7.36, "volume_Å3_per_atom": 26.19, "magnetic_order": "ferromagnetic", "kind_of_order_is_decided_in_this_method": false, "net_moment_μB_per_formula_unit": 0.21, "formation_energy_with_spin_orbit_eV_per_atom": -0.891, "band_gap_with_spin_orbit_eV": 0.0, "states_at_fermi_level_with_spin_orbit_per_eV_per_atom": 0.45, "dimensions_of_bonding": 3, "is_polar": false, "nearest_neighbours_Å": {"Ir–Sn": 2.74, "Y–Ir": 2.88}, "neighbours": {"Y1": "1 Ir at 2.93 Å and 5 Sn (2 at 3.09, 2 at 3.14 and 1 at 3.35 Å)", "Y2": "2 Ir at 2.88 Å, 5 Sn at 3.16 to 3.53 Å and 1 Y at 3.42 Å", "Y3": "3 Ir (2 at 2.99 and 1 at 3.16 Å), 5 Sn (2 at 3.12, 1 at 3.15 and 2 at 3.28 Å) and 1 Y at 3.42 Å", "Ir": "3 Sn (1 at 2.74 and 2 at 2.80 Å) and 6 Y at 2.88 to 3.16 Å", "Sn1": "2 Ir at 2.80 Å (103° apart) and 7 Y at 3.09 to 3.22 Å", "Sn2": "1 Ir at 2.74 Å and 8 Y at 3.14 to 3.53 Å"}, "lowest_mixture_of_other_formulas": [{"formula": "Y4Sn3", "space_group": "I-43d", "share_of_atoms": 0.583, "formation_energy_eV_per_atom": -0.887, "structure_is_by_analogy": true}, {"formula": "Y2Ir2Sn", "space_group": "C2/c", "share_of_atoms": 0.417, "formation_energy_eV_per_atom": -0.91, "structure_is_from": "Alexandria"}], "energy_above_that_mixture_meV_per_atom": 2}, "structure": {"cell": {"a": 12.303, "b": 4.379, "c": 11.67}, "sites": [["Y", "4c", 0.0545, 0.25, 0.1315], ["Y", "4c", 0.2408, 0.25, 0.7929], ["Y", "4c", 0.3812, 0.25, 0.0458], ["Ir", "4c", 0.126, 0.25, 0.3708], ["Sn", "4c", 0.0024, 0.25, 0.6921], ["Sn", "4c", 0.3121, 0.25, 0.4997]], "relaxed_in": "r²SCAN", "before_relaxation": {"source": "a calculated one from the Alexandria database", "space_group": "Pnma", "cell": {"a": 12.366, "b": 4.397, "c": 11.626}, "sites": [["Y", "4c", 0.0537, 0.25, 0.1303], ["Y", "4c", 0.2413, 0.25, 0.7913], ["Y", "4c", 0.3802, 0.25, 0.0462], ["Ir", "4c", 0.1254, 0.25, 0.3704], ["Sn", "4c", 0.0037, 0.25, 0.6925], ["Sn", "4c", 0.3126, 0.25, 0.5]]}}, "notes_on_the_results": {"notes": ["Its moments are too faint for the states to be ranked, so the kind of order isn't decided.", "The relaxed crystal is itself among the listed phases, one from Alexandria.", "DFT often gives a metal weak moments that the real one lacks, so this one's may not be real."]}, "run_times": {"relaxation_and_ground_state": ["The learned potential PET-MAD, first guess at the structure, which DFT may not use (24 atoms): 11 s on 4 vCPUs (Intel Xeon).", "r²SCAN single point (24 atoms, 20 k-points, spin-polarised): 3.1 min on 4 vCPUs (Intel Xeon).", "r²SCAN single point, 12 runs: from 12 s (24 atoms, 72 k-points, light settings) to 83 s (48 atoms, 36 k-points, spin-polarised, light settings) on 16 vCPUs, summing to 5.8 min.", "r²SCAN relaxation (24 atoms, 72 k-points, spin-polarised, 8 steps): 84 s on 16 vCPUs (AMD EPYC).", "r²SCAN single point with band energies (24 atoms, 144 k-points, bands at 74 k-points, spin-polarised): 77 s on 16 vCPUs (AMD EPYC).", "r²SCAN single point with density of states (24 atoms, 32 k-points, 256-point k-mesh for the density of states, spin-polarised): 63 s on 16 vCPUs (Intel Xeon).", "r²SCAN+SOC single point with density of states (24 atoms, 32 k-points, 256-point k-mesh for the density of states): 2.1 min on 16 vCPUs (AMD EPYC).", "Together these used 3.3 vCPU-hours."]}}